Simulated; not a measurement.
{"formula": "YVO3", "space_group": "C2/c", "property": "magnetic ordering temperature, exchange couplings and magnons", "method": {"name": "r²SCAN+U (U = 1 eV on V) fit to collinear orders' energies, with a classical Monte Carlo", "program": "The DFT code and UppASD 6.0.2", "known_error": "On oxides and fluorides with a U it was mostly too low, and came within a quarter of the measured ordering temperature for 7 of 9 in our first test but only 1 of 11 in a second, where it gave 0.1 to 2 times the measured one, and it was far too high for a ferromagnetic iodide."}, "notes": ["These values belong to the calculated collinear order, which may well not be the real one, and another order would have others.", "The couplings are from the energies of collinear orders, with the relaxed crystal held. 23 runs were made, in cells of up to 40 atoms. The k-meshes have 24 to 48 points. The order's distortion, which is averaged out of the structure, is left out of these runs too. It lowers the calculated order, so the model can understate that order's stability and its ordering temperature.", "The model leaves out anisotropy, which can hold a collinear order against a small gain.", "The Curie–Weiss temperature is much rougher than an ordering temperature, and can have the wrong sign where couplings compete.", "A coupling's neighbours are the number of such pairs that an atom of its first site has, on average.", "With the same couplings, quantum spins S would have mean-field and Curie–Weiss temperatures (S + 1)/S times as large as these classical ones.", "With a U the couplings and magnons may still be too strong. Classical spins order too low, which can hide that in the temperature.", "An element's sites are numbered as they come in the structure.", "The remaining notes are on the crystal's structure and ground state.", "In our tests on oxides, the gap in r²SCAN with a U missed measured ones by 0.5 eV on average, and was about as often too wide as too narrow.", "r²SCAN+U can choose the wrong magnetic order, or give one to a crystal that really has none."], "caution": "Some of these results are doubtful; see the notes after them.", "values": {"neel_temperature_K": null, "mean_field_temperature_K": null, "curie_weiss_temperature_K": 35, "model_keeps_the_order": false, "magnon_bandwidth_meV": null, "mean_spins_with_what_they_induce_μB": {"V1": 2.0, "V2": 2.0}, "chief_couplings": [{"pair": "V1–V2", "distance_Å": 3.72, "neighbours": 2, "spins": "parallel", "J_meV": 3.42}, {"pair": "V1–V2", "distance_Å": 3.88, "neighbours": 2, "spins": "half opposed", "J_meV": 2.97}, {"pair": "V1–V2", "distance_Å": 3.97, "neighbours": 2, "spins": "opposed", "J_meV": -0.07}, {"pair": "V1–V2", "distance_Å": 6.59, "neighbours": 2, "spins": "half opposed", "J_meV": -0.09}, {"pair": "V2–V2", "distance_Å": 5.2, "neighbours": 2, "spins": "half opposed", "J_meV": 0.17}, {"pair": "V2–V2", "distance_Å": 5.39, "neighbours": 2, "spins": "opposed", "J_meV": -1.69}, {"pair": "V2–V2", "distance_Å": 5.5, "neighbours": 2, "spins": "opposed", "J_meV": -2.15}, {"pair": "V2–V2", "distance_Å": 5.54, "neighbours": 4, "spins": "half opposed", "J_meV": -0.22}, {"pair": "V2–V2", "distance_Å": 7.45, "neighbours": 2, "spins": "parallel", "J_meV": 1.9}, {"pair": "V1–V1", "distance_Å": 5.37, "neighbours": 4, "spins": "half opposed", "J_meV": -0.33}, {"pair": "V1–V1", "distance_Å": 5.5, "neighbours": 2, "spins": "opposed", "J_meV": 0.23}, {"pair": "V1–V1", "distance_Å": 5.54, "neighbours": 2, "spins": "half opposed", "J_meV": -0.8}]}, "structure": {"cell": {"a": 9.627, "b": 5.501, "c": 9.219, "beta": 110.49}, "sites": [["Y", "8f", 0.1418, 0.1905, 0.6338], ["V", "4c", 0.25, 0.25, 0], ["V", "4e", 0, 0.2814, 0.25], ["O", "8f", 0.0667, 0.2266, 0.0702], ["O", "8f", 0.1484, 0.4596, 0.8252], ["O", "8f", 0.1706, 0.0411, 0.3653]], "relaxed_in": "r²SCAN+U (U = 1 eV on V)", "starting_structure": "a calculated one from the Alexandria database"}, "ground_state": {"method": "r²SCAN+U", "program": "dft", "energy_above_hull_meV_per_atom": 50, "magnetic_order": "antiferromagnetic"}, "notes_on_the_results": {"notes": ["They are fitted to E = −Σ J e·e over pairs of unit vectors, so a positive J favours parallel spins. There are 16 couplings, out to 7.4 Å, which take in those of longer bonds. Of the couplings, 4 are too small to tell from none, and taken as none. The fit has no separate term for 2 bonds within that reach. The fit misses the energies by 0.07 meV per spin, where those energies span 14 meV per spin.", "All of one atom's couplings add up to: V1 +6.52, V2 +18.5 meV. In such a sum each counts as positive where it favours this order. In the model, parallel spins lie 1.7 meV per spin above this order, with the structure held.", "Cooled in UppASD, the model ends in a spiral or canted state, 1.6 meV per spin below this order. That gain is 19.9% of the cooled state's energy. In that state the V1–V2 pairs at 3.72 Å that are parallel in this order have a mean cosine of +0.74, and the V1–V2 pairs at 3.88 Å that are opposed in this order have a mean cosine of +0.67.", "In a classical Monte Carlo (UppASD) the cooled state orders at 40 K, against 66 K in mean field. Since that state isn't the collinear order that was calculated, neither of its temperatures is given as a value.", "The remaining notes are on the crystal's structure and ground state.", "The crystal lies 50 meV per atom above another structure of this formula, a measured one (COD 1531189) in space group Pnma.", "In its magnetic order, a distortion strains the crystal by up to 0.2%, which is averaged out in the structure that is given."]}, "run_times": {"this_property": ["r²SCAN+U single point, 21 runs (spin-polarised): from 15 s (20 atoms, 48 k-points) to 65 s (40 atoms, 24 k-points) on 16 vCPUs (AMD EPYC), summing to 13 min.", "r²SCAN+U single point, 2 runs (20 atoms, 48 k-points, spin-polarised): 32 to 37 s each on 4 vCPUs (AMD EPYC).", "UppASD, classical Heisenberg Monte Carlo temperature scan with the model's ground state (8 spins and 72 couplings per cell, supercells of some thousands of spins): 23 s on 16 vCPUs (Intel Xeon).", "Together these used 3.6 vCPU-hours."]}}